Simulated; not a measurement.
{"formula": "HfNTe", "space_group": "Pmmn", "property": "band gap", "method": {"name": "HSE06, without phonons or spin–orbit coupling, but for the values that name the coupling", "program": "dft", "known_error": "In our tests HSE06 closed several narrow gaps, of up to 0.3 eV, and an optical one of 0.75 eV. A zero can also be false where the real crystal has a lower symmetry."}, "notes": ["The calculation keeps the crystal's symmetry, so it could miss a gap that needs orbitals or charges to order, or atoms to pair."], "values": {"band_gap_eV": 0.0, "band_gap_with_spin_orbit_eV": 0.0}, "structure": {"origin_choice": 2, "cell": {"a": 3.395, "b": 4.097, "c": 10.091}, "sites": [["Hf", "2a", 0.25, 0.25, 0.0878], ["N", "2b", 0.25, 0.75, 0.0327], ["Te", "2b", 0.25, 0.75, 0.6654]], "relaxed_in": "r²SCAN+rVV10", "starting_structure": "a calculated one from the Alexandria database"}, "ground_state": {"method": "r²SCAN+rVV10", "program": "dft", "energy_above_hull_meV_per_atom": 90, "band_gap_eV": 0.0, "band_gap_with_spin_orbit_eV": 0.0, "magnetic_order": "none"}, "notes_on_the_results": {"notes": ["When HSE06 is made self-consistent with spin–orbit coupling, there is still no gap."]}, "run_times": {"this_property": ["HSE06 single point with band energies (6 atoms, 120 k-points, bands at 9 k-points): 20 s on 16 vCPUs (AMD EPYC).", "r²SCAN+SOC single point with band energies (6 atoms, 210 k-points, with a search for the band edges over many further k-points): 11 s on 16 vCPUs (AMD EPYC).", "HSE06+SOC single point with band energies (6 atoms, 120 k-points, bands at 3 k-points): 2.7 min on 16 vCPUs (AMD EPYC).", "r²SCAN single point, 2 runs (6 atoms): 8 s (72 k-points) and 20 s (640 k-points) on 4 vCPUs (AMD EPYC).", "r²SCAN single point with band energies (6 atoms, 324 k-points, bands at 294 k-points): 10 s on 16 vCPUs (AMD EPYC).", "Together these used 57 vCPU-minutes."]}}